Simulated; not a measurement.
{"formula": "Cu2O", "space_group": "Imma", "property": "Raman spectrum", "method": {"name": "harmonic modes at Γ, from force constants by perturbation theory in r²SCAN", "program": "The DFT code, with our own scripts for the modes and their symmetries", "known_error": "In our tests on 8 metals, half of 23 measured Raman lines were met within 2.1%, but three were 13 to 15% off."}, "notes": ["Only a few kinds of bond are examined in naming a mode's motion, so it may also stretch others.", "The lines' areas aren't calculated.", "The k-points can move a metal's low modes far: in our tests a denser mesh raised one by half in one metal, and made a large imaginary one real in another.", "Wavevectors q are in the reciprocal axes of the conventional cell.", "The remaining notes are on the crystal's structure and ground state.", "r²SCAN binds monovalent Cu in oxides too weakly against divalent Cu and the metal, by about 0.1 eV for each Cu atom in our test against measurement. So it makes Cu₂O unstable against CuO and Cu, though the real one is stable.", "r²SCAN puts Cu's and Ag's filled d levels too high, so such a compound's gap is typically 0.8 to 1.5 eV too narrow, and can close."], "caution": "Some of these results are doubtful; see the notes after them.", "values": {"lines_allowed_by_symmetry": 3, "strongest_line_cm-1": null, "strongest_line_percent_of_area": null, "strongest_line_efficiency_1e-9_per_cm_per_sr": null, "total_efficiency_1e-9_per_cm_per_sr": null, "lines": [{"frequency_cm-1": 266, "symmetry": "Ag", "kinetic_energy_and_motion": "O 100%"}, {"frequency_cm-1": 564, "symmetry": "B2g", "kinetic_energy_and_motion": "O 100%; stretches Cu–O"}, {"frequency_cm-1": 578, "symmetry": "B3g", "kinetic_energy_and_motion": "O 100%; stretches Cu–O"}], "optical_modes_by_where_symmetry_allows_them": {"Raman": "Ag + B2g + B3g", "infrared": "4B1u + 3B2u + 3B3u", "neither Raman nor infrared": "2Au"}}, "structure": {"cell": {"a": 6.645, "b": 7.445, "c": 3.163}, "sites": [["Cu", "4a", 0, 0, 0], ["Cu", "4c", 0.25, 0.25, 0.25], ["O", "4e", 0, 0.25, 0.993]], "relaxed_in": "r²SCAN", "starting_structure": "a calculated one from the Open Quantum Materials Database"}, "ground_state": {"method": "r²SCAN", "program": "dft", "energy_above_hull_meV_per_atom": 148, "magnetic_order": "none"}, "notes_on_the_results": {"notes": ["In r²SCAN the crystal has no gap, so any laser would be in resonance.", "Its harmonic spectrum, by frozen waves, has a mode of 24i cm⁻¹ at q = (1/2, 0, 1/2), so the crystal may distort at 0 K, and all of this is for the undistorted structure.", "The remaining notes are on the crystal's structure and ground state.", "The crystal's relaxation began in space group Pnma with 12 atoms in the primitive cell, and ended within 0.03 Å of the higher symmetry of space group Imma.", "Another structure of this formula, a measured one (COD 9007497) in space group Pn-3m, lies 122 meV per atom below the crystal."]}, "run_times": {"this_property": ["r²SCAN DFPT Γ-point phonons with their ground state (6 atoms, 1,152 k-points): 8.7 min on 16 vCPUs (AMD EPYC)."]}}